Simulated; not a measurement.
{"formula": "C14H18N3OP", "space_group": "Cmc2_1", "property": "electric field gradients and quadrupole couplings", "method": {"name": "r²SCAN+rVV10", "program": "dft", "known_error": "In our tests on 74 crystals, 83 quadrupole couplings of various elements lay typically 10% from the measured ones, and within 25% four times in five, though small ones can be far off."}, "notes": ["The gradients are for atoms at rest. Vzz is the tensor's principal value of largest size. A coupling is the size of eQVzz/h, for the isotope's tabulated quadrupole moment Q (Stone, IAEA, INDC(NDS)-0833, 2021). A site's number counts its element's sites in the structure's order.", "Our tests had no ²H, and no ¹⁴N in a molecule. Where water or a CH₃, NH₃ or NH₄ group turns, a measured coupling is an average, and can be far smaller.", "The remaining notes are on the crystal's structure and ground state.", "In a crystal of molecules, the gap in r²SCAN+rVV10 was typically 35 to 45% narrower than by G₀W₀ in our tests."], "values": {"sites": {"C1": {"Vzz_1e21_V_per_m2": 3.09, "asymmetry": 0.07}, "C2": {"Vzz_1e21_V_per_m2": 2.86, "asymmetry": 0.0}, "C3": {"Vzz_1e21_V_per_m2": 2.29, "asymmetry": 0.23}, "C4": {"Vzz_1e21_V_per_m2": -3.13, "asymmetry": 0.23}, "C5": {"Vzz_1e21_V_per_m2": 2.95, "asymmetry": 0.17}, "C6": {"Vzz_1e21_V_per_m2": 2.01, "asymmetry": 0.31}, "C7": {"Vzz_1e21_V_per_m2": 3.13, "asymmetry": 0.08}, "C8": {"Vzz_1e21_V_per_m2": 2.21, "asymmetry": 0.27}, "H1": {"Vzz_1e21_V_per_m2": 2.8, "asymmetry": 0.06, "isotope": "2H", "quadrupole_coupling_size_MHz": 0.193, "highest_NQR_line_MHz": 0.148}, "H2": {"Vzz_1e21_V_per_m2": 2.74, "asymmetry": 0.09, "isotope": "2H", "quadrupole_coupling_size_MHz": 0.189, "highest_NQR_line_MHz": 0.146}, "H3": {"Vzz_1e21_V_per_m2": 2.66, "asymmetry": 0.07, "isotope": "2H", "quadrupole_coupling_size_MHz": 0.184, "highest_NQR_line_MHz": 0.141}, "H4": {"Vzz_1e21_V_per_m2": 2.7, "asymmetry": 0.06, "isotope": "2H", "quadrupole_coupling_size_MHz": 0.187, "highest_NQR_line_MHz": 0.143}, "H5": {"Vzz_1e21_V_per_m2": 3.1, "asymmetry": 0.23, "isotope": "2H", "quadrupole_coupling_size_MHz": 0.214, "highest_NQR_line_MHz": 0.173}, "H6": {"Vzz_1e21_V_per_m2": 2.89, "asymmetry": 0.08, "isotope": "2H", "quadrupole_coupling_size_MHz": 0.2, "highest_NQR_line_MHz": 0.154}, "H7": {"Vzz_1e21_V_per_m2": 2.91, "asymmetry": 0.05, "isotope": "2H", "quadrupole_coupling_size_MHz": 0.201, "highest_NQR_line_MHz": 0.154}, "H8": {"Vzz_1e21_V_per_m2": 2.89, "asymmetry": 0.09, "isotope": "2H", "quadrupole_coupling_size_MHz": 0.2, "highest_NQR_line_MHz": 0.154}, "H9": {"Vzz_1e21_V_per_m2": 2.85, "asymmetry": 0.06, "isotope": "2H", "quadrupole_coupling_size_MHz": 0.197, "highest_NQR_line_MHz": 0.151}, "H10": {"Vzz_1e21_V_per_m2": 2.86, "asymmetry": 0.09, "isotope": "2H", "quadrupole_coupling_size_MHz": 0.198, "highest_NQR_line_MHz": 0.153}, "P": {"Vzz_1e21_V_per_m2": -3.49, "asymmetry": 0.31}, "O": {"Vzz_1e21_V_per_m2": 7.95, "asymmetry": 0.18, "isotope": "17O", "quadrupole_coupling_size_MHz": 4.92, "highest_NQR_line_MHz": 1.47}, "N1": {"Vzz_1e21_V_per_m2": -11.6, "asymmetry": 0.13, "Vzz_axis": "along a", "isotope": "14N", "quadrupole_coupling_size_MHz": 5.75, "highest_NQR_line_MHz": 4.49}, "N2": {"Vzz_1e21_V_per_m2": -8.46, "asymmetry": 0.25, "Vzz_axis": "at 82° to the line to its nearest atom, an H", "isotope": "14N", "quadrupole_coupling_size_MHz": 4.18, "highest_NQR_line_MHz": 3.4}}}, "structure": {"cell": {"a": 15.284, "b": 10.666, "c": 8.041}, "sites": [["C", "4a", 0, 0.1215, 0], ["C", "4a", 0, 0.2242, 0.273], ["C", "8b", 0.1565, 0.163, 0.6232], ["C", "8b", 0.1688, 0.4155, 0.0999], ["C", "8b", 0.1853, 0.0575, 0.7094], ["C", "8b", 0.1973, 0.3088, 0.0144], ["C", "8b", 0.2159, 0.2288, 0.5255], ["C", "8b", 0.2286, 0.4821, 0.1972], ["H", "4a", 0, 0.142, 0.8674], ["H", "4a", 0, 0.316, 0.3331], ["H", "8b", 0.0583, 0.0661, 0.03], ["H", "8b", 0.0584, 0.1736, 0.3143], ["H", "8b", 0.0672, 0.47, 0.671], ["H", "8b", 0.0894, 0.1949, 0.634], ["H", "8b", 0.141, 0.0049, 0.7882], ["H", "8b", 0.153, 0.2566, 0.9354], ["H", "8b", 0.1953, 0.3111, 0.4564], ["H", "8b", 0.2073, 0.4348, 0.7629], ["P", "4a", 0, 0.378, 0.0102], ["O", "4a", 0, 0.3668, 0.8254], ["N", "4a", 0, 0.2379, 0.0933], ["N", "8b", 0.0826, 0.4598, 0.0896]], "relaxed_in": "r²SCAN+rVV10", "starting_structure": "a measured one from the Crystallography Open Database"}, "ground_state": {"method": "r²SCAN+rVV10", "program": "dft", "energy_above_hull_meV_per_atom": 137, "magnetic_order": "none"}, "notes_on_the_results": {"notes": ["By Löwdin's projections, N1's p orbital along the axis of Vzz holds 1.75 electrons, and the two across it 1.22 each on average; N2's p orbital along the axis of Vzz holds 1.72 electrons, and the two across it 1.30 each on average. These counts move charge from anions to cations, so they compare only between sites with like neighbours, and to about 0.03 electron. In our tests such counts followed large changes of a gradient, but not always those of about 10%."]}, "run_times": {"this_property": ["r²SCAN+rVV10 single point with electric field gradients (74 atoms, 72 k-points): 22 s on 16 vCPUs (Intel Xeon).", "r²SCAN+rVV10 single point (74 atoms, 72 k-points): 50 s on 16 vCPUs (Intel Xeon).", "Together these used 19 vCPU-minutes."]}}